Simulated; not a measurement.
{"formula": "AgBiSCl2", "space_group": "Cmcm", "property": "refractive index and optical absorption", "method": {"name": "r²SCAN with spin–orbit coupling, by independent particles, with the shift that would give HSE06's gap without the coupling, and without excitons, local fields or phonons", "program": "dft", "known_error": "In our tests it missed 15 measured gaps of compounds of Tl, Pb or Bi by 0.4 eV on average, mostly too low, and eight refractive indices were 4% too high."}, "notes": ["Each transition is smeared by 0.1 eV, which limits how well an onset is placed.", "The remaining notes are on the crystal's structure and ground state.", "r²SCAN puts Cu's and Ag's filled d levels too high, so such a compound's gap is typically 1 to 2 eV too narrow, and can close.", "With spin–orbit coupling a gap in r²SCAN is usually too narrow, so it needn't be nearer the real one than the gap without."], "caution": "Some of these results are doubtful; see the notes after them.", "structure": {"cell": {"a": 4.022, "b": 13.846, "c": 8.741}, "sites": [["Ag", "4a", 0, 0, 0], ["Bi", "4c", 0, 0.2911, 0.25], ["S", "4c", 0, 0.9186, 0.25], ["Cl", "8f", 0, 0.3427, 0.5614]], "relaxed_in": "r²SCAN", "starting_structure": "a measured one from the Crystallography Open Database"}, "values": {"refractive_index_at_long_wavelengths": 2.57, "electronic_permittivity": 6.63, "refractive_index_at_589_nm": 2.96, "refractive_index_at_589_nm_by_polarisation": {"along a": 3.19, "along b": 2.86, "along c": 2.83}, "birefringence_at_long_wavelengths": 0.159, "birefringence_at_589_nm": 0.352, "abbe_number": null, "onset_of_direct_absorption_at_1_per_μm_eV": 1.95, "onset_above_band_gap_eV": 0.38, "onset_of_direct_absorption_at_10_per_μm_eV": 2.54, "direct_absorption_at_589_nm_per_μm": 2.3, "efficiency_of_an_ideal_solar_cell_0.5_μm_thick_by_direct_absorption_percent": 20.8}, "ground_state": {"method": "r²SCAN", "program": "dft", "energy_above_hull_meV_per_atom": 0, "magnetic_order": "none"}, "notes_on_the_results": {"notes": ["Every transition is moved up by 0.64 eV, which without the coupling would make the least direct gap 1.96 eV, as in HSE06. The coupling narrows r²SCAN's least direct gap by 0.39 eV, to 0.93 eV, which the shift makes 1.57 eV. It narrows r²SCAN's band gap by 0.39 eV, and the same change turns the 1.96 eV in HSE06 into 1.57 eV.", "Direct absorption that is under 1 per μm, but can still matter in a thick piece, begins at the least direct gap of 1.57 eV.", "Some polarisation reaches 1 per μm at 1.86 eV, and at 2.01 eV all of them do, a spread of 0.15 eV. By axis, it is first reached at 2.01 eV along a, 1.86 eV along b and 1.96 eV along c.", "Up to 9 eV, the mean ε₂, smoothed, has peaks of 7.8 at 4.6 eV and 7.5 at 6.1 eV.", "Light of 589 nm lies above the direct gap, so the index there is the real part of a complex one, which we haven't tested and which can change fast with the wavelength. The mean index rises by 0.2392 from 656 to 486 nm, for an Abbe number of 8.2, which doesn't count, since the crystal absorbs at or near those wavelengths.", "Sunlight (AM1.5G) offers 26.7 mA/cm² above the band gap of 1.57 eV, of which a film 500 nm thick on a mirror, with no reflection at its front, absorbs 18.0. With only the radiative loss of a perfect absorber with that gap, a film's efficiency would be 20.8%.", "Without the coupling, by the same functional and shift, absorption would reach 1 per μm at 2.66 eV, which is 0.70 eV above its band gap of 1.96 eV; the spread between polarisations would be 0.37 eV; at 589 nm the absorption would be 0.08 per μm and the index 2.67; a film's efficiency would be 9.4%."]}, "run_times": {"this_property": ["r²SCAN single point, 2 runs (10 atoms): 8 s (40 k-points) and 18 s (162 k-points) on 4 vCPUs (AMD EPYC).", "HSE06 single point with band energies (10 atoms, 81 k-points, bands at 5 k-points): 40 s on 16 vCPUs (AMD EPYC).", "r²SCAN+SOC single point with band energies (10 atoms, 40 k-points, with a search for the band edges over many further k-points): 14 s on 16 vCPUs (AMD EPYC).", "r²SCAN+SOC single point with independent-particle optics (10 atoms, 108 k-points, 2,916-point k-mesh for the optics, 90 empty bands): 79 min on 16 vCPUs (AMD EPYC).", "r²SCAN single point with independent-particle optics (10 atoms, 108 k-points, 2,916-point k-mesh for the optics, 45 empty bands): 2.3 min on 16 vCPUs (AMD EPYC).", "r²SCAN single point with independent-particle optics (10 atoms, 80 k-points, 45 empty bands): 2.0 min on 4 vCPUs (AMD EPYC).", "Together these used 22 vCPU-hours."]}}